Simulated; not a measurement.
{"formula": "Nd3Te4", "space_group": "I-43d", "property": "relaxed structure and ground state", "method": {"name": "r²SCANh", "program": "our DFT code", "in_general": "The crystal is relaxed with density functional theory in our DFT code, a plane-wave PAW code, using r²SCANh, a hybrid of r²SCAN with a tenth of exact exchange, with spin. DFT starts from a learned potential's guess (PET-MAD or PET-OMat) where that lies near the starting structure, and from the starting structure too where the guess goes far. A few collinear magnetic orders are tried wherever a moment survives, and the relaxation keeps the starting symmetry unless such an order lowers it. All this is at 0 K, for perfectly ordered crystals, without zero-point energy, spin–orbit coupling, a Hubbard U or long-range dispersion forces. Here r²SCAN relaxes each crystal first and searches its magnetic orders. r²SCANh then relaxes it again on a coarser k-mesh, and its energy is corrected to the usual mesh by the change that r²SCAN shows between the two. That leaves an error of about 2 meV per atom in an insulator, and up to 20 in a metal. Where both functionals give a crystal no moments and a gap of over 0.15 eV, and r²SCAN shows that the coarser mesh displaces its structure, that is corrected in the same way.", "caveats": ["Holding 4f in the core can leave false steps in formation energy against La and Lu, which keep it in the valence. We haven't measured them in r²SCANh. A frozen 4f shell overstates the lanthanides' contraction. In our r²SCAN tests against measured cells, insulators' volumes were typically 2% too large with Pr or Nd and 1 to 2% too small with Dy to Tm, against 0.5% too large with Y, La or Lu.", "Our PAW files hold the 4f electrons of Nd in the core, as those of a trivalent ion, so its 4f moments and levels are left out unless a method treats that shell by name."]}, "notes": ["Nd is calculated as trivalent, with its 4f electrons held in the core, so their moment and levels are left out. Its PAW file is pslibrary's, regenerated by Quantum ESPRESSO 7.5's atomic code with an added f projector that was set by agreement with VASP.", "Holding 4f in the core can leave false steps in formation energy against La and Lu, which keep it in the valence. We haven't measured them in r²SCANh. A frozen 4f shell overstates the lanthanides' contraction. In our r²SCAN tests against measured cells, insulators' volumes were typically 2% too large with Pr or Nd and 1 to 2% too small with Dy to Tm, against 0.5% too large with Y, La or Lu.", "r²SCANh began from r²SCAN's result, and ran on a coarser k-mesh. Its energy is corrected to the usual mesh by the change that r²SCAN shows between the two, which in a metal leaves it uncertain by 5 to 20 meV per atom."], "structure": {"cell": {"a": 9.545}, "sites": [["Nd", "12a", 0.375, 0, 0.25], ["Te", "16c", 0.0736, 0.0736, 0.0736]], "relaxed_in": "r²SCANh", "starting_structure": "a measured one from the Crystallography Open Database", "before_relaxation": {"space_group": "I-43d", "cell": {"a": 9.43}, "sites": [["Nd", "12a", 0.375, 0, 0.25], ["Te", "16c", 0.083, 0.083, 0.083]]}}, "values": {"volume_Å3_per_atom": 31.06, "density_g_per_cm3": 7.2, "formation_energy_eV_per_atom": -1.75, "band_gap_eV": 0.0, "magnetic_order_without_4f_moments": "ferromagnetic", "net_spin_moment_without_4f_moments_μB_per_formula_unit": 0.37, "largest_atomic_spin_moment_without_4f_moments_μB": 0.05}, "measured": ["Measured at an unlisted temperature: a = 9.430 Å (Inorganic Materials (USSR) 2, 1506, 1966; COD 1539507). The relaxed volume is 3.7% larger. In the measured cell, the relaxed fractional coordinates put every atom within 0.16 Å of its measured place."], "notes_on_the_results": {"notes": ["Relaxed Nd₃Te₄: space group I-43d, 14 atoms in the primitive cell, 31.06 Å³ per atom, 7.20 g/cm³", "Neighbours: Nd has 8 Te (4 at 3.20 and 4 at 3.41 Å). Te has 6 Nd (3 at 3.20 and 3 at 3.41 Å).", "Formation energy: −1.750 eV per atom, from double hcp Nd (space group P6_3/mmc) and trigonal Te (space group P3_121).", "Magnetism: ferromagnetic, with a net moment of 0.37 μB per formula unit (μ₀M = 0.020 T). The pairs that Te bridges at over 140° are Nd–Te–Nd at 6.53 Å (162°). The moments within atomic spheres, whose radii are about 0.4 of each atom's shortest bond and so grow with it, are Nd 0.05 μB. Nd's 4f moment is left out, since its 4f electrons are held in the core. r²SCAN puts a state without moments lower, but this is the lowest that r²SCANh reached. Opposed spins weren't tried in r²SCANh, so they may lie lower.", "This order shifts atoms by up to 0.04 Å, which is averaged out in the structure above. Before that averaging, Nd has 8 Te at 3.20 to 3.43 Å.", "r²SCAN had relaxed the crystal to 31.18 Å³ per atom.", "Band gap (r²SCANh): none, so it is a metal."]}, "run_times": {"this_calculation": ["Our DFT code, r²SCAN single point, 11 runs: from 7 s (14 atoms, 2×2×2 k-mesh) to 38 s (14 atoms, 5×5×5 k-mesh, spin-polarised, light settings) on 4 vCPUs, summing to 4.2 min.", "Our DFT code, r²SCAN single point, 6 runs (spin-polarised): from 10 s (14 atoms, 5×5×5 k-mesh, light settings) to 44 s (28 atoms, 64 k-points, light settings) on 16 vCPUs, summing to 2.7 min.", "Our DFT code, r²SCAN relaxation (14 atoms, 5×5×5 k-mesh, 5 steps): 9 s on 16 vCPUs (AMD EPYC).", "Our DFT code, r²SCAN+U single point, 2 runs (14 atoms, 3×3×3 k-mesh, spin-polarised): 36 to 97 s each on 4 vCPUs (AMD EPYC).", "Our DFT code, r²SCAN+U search for the lowest filling of the orbitals, 2 runs (spin-polarised, light settings): 44 s (28 atoms, 4 k-points) and 4.5 min (14 atoms, 2×2×2 k-mesh) on 4 vCPUs (AMD EPYC).", "Our DFT code, r²SCAN+U single point, 10 runs: from 10 s (14 atoms, 3×3×3 k-mesh, light settings) to 68 s (14 atoms, 108 k-points, spin-polarised) on 4 vCPUs (AMD EPYC), summing to 5.2 min.", "Our DFT code, r²SCAN+U single point, 6 runs (spin-polarised): from 21 s (28 atoms, 16 k-points, light settings) to 70 s (28 atoms, 54 k-points) on 16 vCPUs, summing to 3.6 min.", "Our DFT code, r²SCANh single point (14 atoms, 2×2×2 k-mesh): 46 s on 16 vCPUs (Intel Xeon).", "Our DFT code, r²SCANh single point, 2 runs (28 atoms, 4 k-points, spin-polarised): 15 to 18 min each on 32 vCPUs (Intel Xeon).", "Our DFT code, r²SCANh relaxation, 2 runs (4 steps): 1.9 min (14 atoms, 2×2×2 k-mesh) and 18 min (28 atoms, 4 k-points, spin-polarised) on 16 vCPUs.", "Together these used 26 vCPU-hours."]}}